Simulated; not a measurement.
{"formula": "SrSnO2", "space_group": "Pmmn", "property": "lattice thermal conductivity", "of": {"temperature_K": 600}, "method": {"name": "the phonons' Boltzmann equation by relaxation times, with three-phonon and isotope scattering, and wave-like tunnelling between branches, on forces from r²SCAN+rVV10", "program": "The DFT code and phono3py 4.13, with our own scripts for the force constants", "known_error": "In our tests near 300 K, some in PBEsol, crystals that were too anharmonic for this method or had imaginary modes came out at 0.3 to 4 times the measured value."}, "notes": ["The crystal is taken as perfectly ordered, and any mixing of its elements on one kind of site, as in a solid solution, would usually lower the conductivity, and greatly if their masses differ widely.", "Wavevectors q are in the reciprocal axes of the conventional cell.", "The values leave out spin–orbit coupling.", "The remaining notes are on the crystal's structure and ground state.", "The gap in r²SCAN+rVV10 is typically 20 to 30% too narrow, by our tests."], "caution": "Some of these results are doubtful; see the notes after them.", "values": {"conductivity_W_per_m_K": null}, "structure": {"origin_choice": 2, "cell": {"a": 3.695, "b": 6.104, "c": 7.275}, "sites": [["Sr", "2a", 0.25, 0.25, 0.1135], ["Sn", "2a", 0.25, 0.25, 0.6348], ["O", "4e", 0.25, 0.0142, 0.8195]], "relaxed_in": "r²SCAN+rVV10", "starting_structure": "a calculated one from the Alexandria database"}, "ground_state": {"method": "r²SCAN+rVV10", "program": "dft", "energy_above_hull_meV_per_atom": 187, "magnetic_order": "none"}, "notes_on_the_results": {"notes": ["The conductivity isn't settled, since the fitted force constants give imaginary phonons, among them one of 2i cm⁻¹ at q = (0, 0, 1/3) (in the Brillouin zone of Pmmn), moving the atoms mostly along a, with 53% of its kinetic energy on Sr, 27% on Sn and 20% on O, which may be the fit's error or a real instability.", "With the imaginary modes simply left out, phono3py gives 2.0 W/(m K) at 600 K, as a mean over directions, with principal values from 0.67 to 3.1. That is by relaxation times and tunnelling, and without four-phonon scattering. It may be far off, and counts as no value. In our test in DFT, five real crystals with modes of up to 110i cm⁻¹ came out at 0.3 to 1.9 times their measured conductivities.", "Its harmonic spectrum, by frozen waves, leaves it unsettled whether any mode is imaginary. The lowest came out at 9i cm⁻¹ at q = (0, 0, 1/2)."]}, "run_times": {"this_property": ["Drawing of randomly displaced supercells: 1 s on 4 vCPUs (AMD EPYC).", "r²SCAN+rVV10 single point, 75 runs: from 4 s (24 atoms, 18 k-points) to 26 s (32 atoms, 18 k-points) on 16 vCPUs, summing to 13 min.", "r²SCAN+rVV10 single point (40 atoms, 3×3×3 k-mesh): 3 s on one H100 GPU.", "r²SCAN+rVV10 single point, 68 runs: from 8 s (24 atoms, 12 k-points) to 69 s (40 atoms, 12 k-points) on 4 vCPUs, summing to 30 min.", "r²SCAN DFPT permittivity and Born charges with their ground state (8 atoms, 144 k-points, further k-points of its own for the field's response): 2.4 min on 4 vCPUs (Intel Xeon Platinum 8488C).", "phono3py, harmonic phonons, after a fit of force constants to given forces (8 atoms, 1,377 q-points): 21 s on 16 vCPUs (AMD EPYC).", "phono3py, phonon Boltzmann transport by relaxation times with three-phonon scattering, after a fit of force constants to given forces (8 atoms, 1,377 q-points): 2.0 min on 16 vCPUs (AMD EPYC).", "Together these used 6.4 vCPU-hours and 3 s of an H100."]}}